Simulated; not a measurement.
{"material": "amorphous Si₄O₅N₂", "defect": "Cl in place of N", "method": "These results are calculated by density functional theory, in the hybrid HSE06 unless a key names another functional. The film is modelled by 6 periodic cells, with no surface, which were chosen from 32 for a low energy, a wide gap and few dangling bonds. First learned NEP potentials quenched them from the melt at about 4 K/ps and a chosen density, with springs against gas molecules, and the learned PET-MAD-S 1.6 annealed those. r²SCAN then aged each by keeping whichever of over 100 local disturbances lowered it, and r²SCAN+rVV10 relaxed it to zero stress. Plain r²SCAN then relaxed its atoms once more. Each site is a random N atom of a cell. The film only relaxes about the defect, and isn't melted or annealed with it, so an impurity that was there during growth may be bonded otherwise. Our plane-wave PAW DFT code relaxed each charge at fixed volume and spin, first in r²SCAN (500 eV) from distorted starts and from the neighbouring charges' structures, and then in HSE06 (450 eV) from the best of those, at the k-point (¼, ¼, ¼), with Γ too for the band edges. Spin–orbit coupling and zero-point motion are left out. Charged cells have Kumagai and Oba's correction, and vertical levels that of Gake et al., both in our own code, with the film's dielectric constants from perturbation theory in r²SCAN, at Γ in one to three of its cells.", "known_error": "In our tests, mostly on vacancies, H and main-group guests in oxides and nitrides, a site's thermodynamic level in HSE06 moved by 0.05 eV in VASP at the same structures (root mean square), by 0.2 in a cell four times as large, and by 0.2 with 60% more starts, which moved a mean of six sites by 0.1. Most hardly moved, and a few by 1 eV or more. Those starts moved HSE06's vertical levels by 0.4 eV, and formation energies in both HSE06 and r²SCAN by 0.2, apart from two sites in Si₃N₄. Where we compared them, HSE06's gaps of such cells lay from about 1.5 eV under measured ones (SiO₂ and AlN) to about 1 over (Nb₂O₅), so whether a level near an edge is in a real film's gap isn't settled.", "check_against_measurements": "We found no measured level of an identified defect in an amorphous nitride. In HSE06, eleven vertical levels in amorphous oxides were 0.9 eV from measured absorption, photoemission and detrapping energies (root mean square), which misses our bar of 0.6, though an absorption also has the attraction that these leave out. The error in a change was 1.2 eV, against 2.1 for predicting none. HSE06's thermodynamic levels in two silicate glasses failed against redox potentials in melts: under 80% of pairs were in order, and changes were worse than predicting none. A melt compensates each charge and these cells don't, and the errors follow the defect's charge, by about 1 eV for each unit.", "warnings": ["Some of these results are doubtful; see the notes after them."], "definitions": "A level is the Fermi level at which two relaxed charges are equal in energy, whatever barrier lies between them. A vertical level keeps the atoms of its first charge, and has no attraction between electron and hole. Each method's edges are its own highest filled and lowest empty levels of the same cell with nothing added. They can be tail states, and they and the film's own traps can lie on the miscoordinated atoms that a fast quench leaves. U is the level at which a charge gains an electron less that at which it loses one. It is given only at sites where every carrier is on or beside the defect, so its mean needn't be the difference of the mean levels. A carrier counts as spread if under about half of it lies in a sphere of 15 atoms' volume. So small a cell can't hold a shallow, hydrogen-like state. A state with no unpaired electron is spin-restricted. Each method has its own state of each charge, which is the lowest that it found, except that one with a spread carrier has to be 0.7 eV lower to count, and one with a carrier trapped elsewhere 0.5 eV. Charges that weren't tried can be lower, as the film itself can trap further carriers. A bond is any contact within 0.45 Å of the covalent radii's sum that no third atom bridges at over 80°. Formation energies have the Fermi level at the method's own valence edge, and exchange atoms with Cl₂ molecules and N₂ molecules. They leave out what the glass itself gained, where undoing the defect shows a gain. An atom's spin or share is that in its Voronoi cell.", "charges_tried": ["+2", "+1", "0", "−1"], "site": "2 of 6", "place_angstrom": [5.34, 3.08, 8.09], "bonds_of_the_N_that_was_there_in_r2scan": "Si at 1.68, Si at 1.70, Si at 1.72 Å", "the_host_cells_atoms_by_number_of_bonds_in_r2scan": {"N": {"3": 20}, "O": {"2": 50}, "Si": {"4": 40}}, "structure_before_relaxing_made_from_the_r2scan_host": {"lattice_angstrom": [[11.634, -0.256, 0.171], [-0.246, 10.845, -0.217], [0.17, -0.221, 11.274]], "positions_angstrom": {"N1": [8.32, 10.47, 7.7], "N2": [6.98, 2.44, 10.48], "N3": [9.08, 9.71, 2.35], "N4": [3.96, 1.21, 9.97], "N5": [8.33, 8.08, 0.65], "N6": [2.62, 1.89, 1.25], "N7": [1.81, 10.09, 5.14], "N8": [1.41, 1.36, 3.61], "N9": [5.89, -0.08, 9.21], "N10": [10.74, 10.32, 4.77], "N11": [5.42, 3.19, 5.36], "N12": [10.48, 3.26, 8.0], "N13": [1.07, 9.55, 2.85], "N14": [8.21, -0.28, 4.99], "N15": [11.22, 9.08, 0.45], "N16": [10.86, 7.43, 2.22], "N17": [5.6, 4.95, 9.58], "N18": [10.18, 1.37, 3.58], "N19": [-0.11, 7.8, 4.72], "O20": [5.24, 10.31, 4.9], "O21": [11.15, 0.43, 7.83], "O22": [4.52, 2.61, 2.85], "O23": [7.87, 3.74, 8.15], "O24": [1.38, 0.36, 10.49], "O25": [5.9, 7.86, 4.61], "O26": [11.75, 2.07, 5.91], "O27": [9.12, 4.36, 5.88], "O28": [1.71, 5.86, 5.17], "O29": [5.25, 1.02, 0.85], "O30": [6.88, 5.55, 5.53], "O31": [10.81, 0.75, 0.96], "O32": [8.95, 2.41, 1.3], "O33": [11.31, 6.09, 7.1], "O34": [4.63, 5.37, 6.89], "O35": [10.32, 8.5, 7.99], "O36": [0.43, 4.8, 9.52], "O37": [9.09, 1.88, 6.39], "O38": [10.16, 10.27, 9.82], "O39": [7.41, 8.49, 9.22], "O40": [11.44, 5.17, 3.67], "O41": [3.54, 6.33, 0.11], "O42": [1.93, 2.99, 10.53], "O43": [6.6, 1.35, 3.65], "O44": [4.68, 5.6, 4.21], "O45": [3.8, 8.44, 5.98], "O46": [1.3, 2.67, 8.06], "O47": [5.39, 4.92, 1.01], "O48": [9.62, 3.59, 10.44], "O49": [6.78, 3.88, 3.09], "O50": [9.83, 5.87, 9.06], "O51": [6.67, 6.44, 2.63], "O52": [2.02, 3.88, 3.31], "O53": [6.73, 1.18, 6.71], "O54": [2.93, 9.96, 7.92], "O55": [6.09, 7.11, 11.06], "O56": [4.26, 7.54, 2.4], "O57": [2.06, 6.27, 2.49], "O58": [3.76, 0.11, 2.95], "O59": [8.78, 6.82, 6.79], "O60": [7.9, 4.72, 0.89], "O61": [6.95, 9.66, 11.48], "O62": [6.14, 9.01, 7.02], "O63": [4.24, 1.04, 7.07], "O64": [9.13, 6.36, 4.19], "O65": [6.45, 9.67, 2.68], "O66": [0.09, 3.08, 1.82], "O67": [2.95, 4.62, 8.71], "O68": [2.01, 8.18, 0.84], "O69": [1.51, 8.06, 6.86], "Si70": [2.51, 9.27, 6.49], "Si71": [5.29, 8.89, 5.67], "Si72": [1.54, 2.6, 2.43], "Si73": [11.56, 1.11, 4.63], "Si74": [6.72, -0.16, 4.16], "Si75": [0.34, 9.4, 4.43], "Si76": [10.49, 4.37, 9.31], "Si77": [3.0, 7.06, 1.46], "Si78": [7.26, 8.17, 10.78], "Si79": [9.61, -0.23, 3.99], "Si80": [10.37, 1.9, 1.97], "Si81": [0.77, 6.97, 5.93], "Si82": [4.51, 4.57, 8.3], "Si83": [0.61, 8.67, 1.5], "Si84": [8.27, 3.31, 0.14], "Si85": [5.83, 2.75, 3.75], "Si86": [5.39, 4.93, 5.53], "Si87": [6.72, 4.99, 1.93], "Si88": [8.46, 5.8, 5.57], "Si89": [2.5, 1.51, 10.84], "Si90": [2.34, -0.09, 3.72], "Si91": [1.65, 3.8, 9.18], "Si92": [5.25, 5.72, 11.05], "Si93": [8.2, 0.55, 6.51], "Si94": [1.43, 5.33, 3.64], "Si95": [11.58, -0.48, 11.16], "Si96": [4.25, 0.28, 8.54], "Si97": [6.59, 3.53, 9.15], "Si98": [11.54, 2.0, 7.51], "Si99": [5.68, 1.1, 10.53], "Si100": [7.59, 9.44, 1.58], "Si101": [9.94, 10.1, 8.23], "Si102": [10.06, 6.89, 7.78], "Si103": [6.86, 9.72, 8.29], "Si104": [9.06, 3.33, 7.1], "Si105": [5.33, 6.9, 3.45], "Si106": [5.42, 2.12, 6.72], "Si107": [4.08, 1.36, 1.93], "Si108": [10.67, 6.61, 3.7], "Si109": [9.84, 8.48, 1.32], "Cl110": [5.34, 3.08, 8.09]}}, "gap_in_hse06_ev": 5.33, "gap_in_r2scan_ev": 4.35, "levels": [{"charges": "+2/+1", "above_valence_edge_in_hse06_ev": 1.43, "below_conduction_edge_in_hse06_ev": 3.89, "above_valence_edge_in_r2scan_ev": 0.62, "notes_on_hse06": ["Here the spin changes on the atoms beside the Cl, and hardly on the Cl itself."]}, {"charges": "+1/0", "above_valence_edge_in_hse06_ev": 1.07, "below_conduction_edge_in_hse06_ev": 4.26, "above_valence_edge_in_r2scan_ev": 0.47, "notes_on_hse06": ["Here the spin changes on the atoms beside the Cl, and hardly on the Cl itself."]}, {"charges": "0/−1", "above_valence_edge_in_hse06_ev": 3.92, "below_conduction_edge_in_hse06_ev": 1.4, "above_valence_edge_in_r2scan_ev": 3.15, "notes_on_hse06": ["Here the spin changes on the atoms beside the Cl, and hardly on the Cl itself."]}, {"charges": "+2/0", "above_valence_edge_in_hse06_ev": 1.25, "below_conduction_edge_in_hse06_ev": 4.08, "above_valence_edge_in_r2scan_ev": 0.55}], "vertical_levels": [{"from_charge": "+2", "to_charge": "+1", "above_valence_edge_in_hse06_ev": 3.85, "below_conduction_edge_in_hse06_ev": 1.48}, {"from_charge": "+1", "to_charge": "+2", "above_valence_edge_in_hse06_ev": -1.04, "below_conduction_edge_in_hse06_ev": 6.36, "notes_on_hse06": ["Here it lies within the valence band."]}, {"from_charge": "+1", "to_charge": "0", "above_valence_edge_in_hse06_ev": 3.9, "below_conduction_edge_in_hse06_ev": 1.42}, {"from_charge": "−1", "to_charge": "0", "above_valence_edge_in_hse06_ev": 1.48, "below_conduction_edge_in_hse06_ev": 3.84}], "u_by_charge_in_hse06_ev": {"+1": -0.37, "0": 2.86}, "states_in_hse06": [{"charge": "+2", "unpaired_electrons": 0, "lowest_of_the_charges_tried_at_fermi_levels": "below 1.25 eV", "formation_energy_in_hse06_ev": 1.79, "formation_energy_in_r2scan_ev": 3.1, "correction_included_in_hse06_ev": 1.53, "bonds_of_the_added_Cl": "Si at 2.12, Si at 2.15, Si at 2.54 Å", "unpaired_electrons_tried_in_either_method": [0], "starts": {"HSE06": 1, "r²SCAN": 9}, "largest_force_ev_per_angstrom": 0.038, "relaxed_positions_of_atoms_that_moved_over_0.15_angstrom": {"N4": [3.96, 1.05, 10.01], "N11": [5.42, 2.98, 5.27], "O20": [5.32, 10.68, 4.89], "O23": [7.73, 3.7, 8.11], "O25": [5.85, 8.06, 4.54], "O42": [2.16, 3.03, 10.46], "O43": [6.77, 1.43, 3.48], "O45": [3.83, 8.67, 5.9], "O54": [2.88, 9.84, 8.01], "O62": [6.17, 9.15, 6.95], "O63": [4.28, 0.74, 7.04], "O67": [2.84, 4.89, 8.72], "Si71": [5.31, 9.07, 5.63], "Si74": [6.85, -0.07, 4.02], "Si82": [4.37, 4.88, 8.35], "Si85": [5.89, 2.76, 3.61], "Si96": [4.26, 0.08, 8.62], "Si97": [6.64, 3.6, 9.3], "Si106": [5.42, 1.42, 6.12], "Cl110": [4.97, 2.86, 8.17]}}, {"charge": "+1", "unpaired_electrons": 1, "carriers": "on or beside the defect", "formation_energy_in_hse06_ev": 3.23, "formation_energy_in_r2scan_ev": 3.73, "correction_included_in_hse06_ev": 0.44, "bonds_of_the_added_Cl": "Si at 2.09, Si at 2.11 Å", "atoms_with_most_spin": [{"atom": "Si82", "spin": 0.69, "from_the_added_atom_angstrom": 2.8, "bonds": "O at 1.62, O at 1.63, N at 1.82 Å"}], "unpaired_electrons_tried_in_either_method": [1], "starts": {"HSE06": 1, "r²SCAN": 18}, "largest_force_ev_per_angstrom": 0.019, "relaxed_positions_of_atoms_that_moved_over_0.15_angstrom": {"N4": [3.95, 1.06, 10.0], "O23": [7.69, 3.73, 8.08], "O42": [2.13, 3.05, 10.43], "O63": [4.24, 0.81, 7.03], "O67": [2.85, 4.9, 8.67], "Si82": [4.28, 5.64, 8.45], "Si96": [4.26, 0.12, 8.59], "Si97": [6.59, 3.68, 9.27], "Si106": [5.36, 1.85, 6.5], "Cl110": [4.92, 2.95, 8.22]}}, {"charge": "0", "unpaired_electrons": 0, "carriers": "on or beside the defect", "lowest_of_the_charges_tried_at_fermi_levels": "above 1.25 eV and below 3.92 eV", "formation_energy_in_hse06_ev": 4.29, "formation_energy_in_r2scan_ev": 4.2, "bonds_of_the_added_Cl": "Si at 2.06, Si at 2.08 Å", "shortest_new_or_shortened_unbridged_contacts_between_the_films_cations": ["Si84–Si97 at 2.44 Å"], "unpaired_electrons_tried_in_either_method": [0, 2], "starts": {"HSE06": 1, "r²SCAN": 31}, "largest_force_ev_per_angstrom": 0.022, "relaxed_positions_of_atoms_that_moved_over_0.15_angstrom": {"N2": [6.44, 2.1, 10.39], "N4": [3.75, 0.9, 9.93], "N9": [5.7, -0.39, 9.18], "N11": [5.35, 3.08, 5.27], "N12": [10.48, 3.32, 8.22], "N17": [5.79, 4.9, 9.68], "O21": [11.15, 0.53, 7.96], "O22": [4.63, 2.54, 2.63], "O23": [7.76, 3.56, 8.35], "O24": [1.12, 0.57, 10.5], "O27": [9.09, 4.36, 6.14], "O29": [5.0, 0.59, 0.78], "O30": [6.93, 5.43, 5.42], "O31": [10.48, 0.75, 0.95], "O32": [9.12, 2.81, 1.33], "O33": [11.21, 6.08, 6.97], "O34": [4.91, 5.37, 6.93], "O35": [10.35, 8.59, 7.84], "O36": [0.69, 5.09, 9.29], "O37": [9.1, 1.9, 6.58], "O41": [3.67, 6.22, 0.24], "O42": [2.13, 3.08, 10.4], "O46": [1.38, 2.87, 7.98], "O47": [5.77, 4.95, 0.98], "O48": [10.26, 4.2, 10.8], "O50": [9.91, 6.04, 9.02], "O51": [6.64, 6.55, 2.76], "O54": [2.66, 9.83, 7.93], "O60": [8.35, 5.19, 1.34], "O63": [4.23, 0.68, 6.97], "O64": [9.18, 6.21, 4.2], "O67": [3.11, 4.94, 8.76], "O69": [1.51, 7.91, 6.77], "Si76": [10.73, 4.64, 9.33], "Si82": [4.68, 4.87, 8.43], "Si84": [8.73, 4.01, 0.28], "Si87": [6.94, 5.14, 2.07], "Si91": [1.83, 3.98, 9.1], "Si92": [5.39, 5.73, 11.12], "Si95": [11.41, -0.43, 11.2], "Si96": [4.11, -0.01, 8.54], "Si97": [7.11, 3.49, 9.92], "Si99": [5.45, 0.81, 10.49], "Si104": [9.02, 3.32, 7.36], "Si106": [5.29, 1.81, 6.45], "Cl110": [4.67, 2.83, 8.15]}}, {"charge": "−1", "unpaired_electrons": 1, "carriers": "on or beside the defect", "lowest_of_the_charges_tried_at_fermi_levels": "above 3.92 eV", "formation_energy_in_hse06_ev": 8.21, "formation_energy_in_r2scan_ev": 7.36, "correction_included_in_hse06_ev": 0.28, "bonds_of_the_added_Cl": "Si at 1.98, Si at 2.55 Å", "shortest_new_or_shortened_unbridged_contacts_between_the_films_cations": ["Si84–Si97 at 2.44 Å"], "atoms_with_most_spin": [{"atom": "Si82", "spin": 0.65, "from_the_added_atom_angstrom": 2.6, "bonds": "O at 1.64, O at 1.64, N at 1.76, Cl at 2.55 Å"}], "unpaired_electrons_tried_in_either_method": [1], "starts": {"HSE06": 1, "r²SCAN": 17}, "largest_force_ev_per_angstrom": 0.013, "relaxed_positions_of_atoms_that_moved_over_0.15_angstrom": {"N2": [6.49, 2.12, 10.47], "N4": [3.75, 1.0, 9.9], "N9": [5.69, -0.32, 9.15], "N11": [5.35, 3.09, 5.24], "N12": [10.49, 3.3, 8.21], "N17": [5.83, 4.93, 9.69], "O22": [4.64, 2.55, 2.6], "O23": [7.8, 3.57, 8.38], "O24": [1.15, 0.54, 10.5], "O27": [9.11, 4.36, 6.15], "O29": [4.96, 0.58, 0.75], "O30": [6.94, 5.41, 5.4], "O31": [10.53, 0.75, 0.96], "O32": [9.13, 2.81, 1.31], "O33": [11.21, 6.1, 6.96], "O34": [4.87, 5.41, 6.89], "O35": [10.32, 8.58, 7.86], "O36": [0.7, 5.08, 9.24], "O37": [9.08, 1.9, 6.57], "O41": [3.68, 6.21, 0.26], "O42": [2.03, 3.09, 10.42], "O46": [1.39, 2.81, 7.98], "O47": [5.77, 4.97, 1.01], "O48": [10.28, 4.2, 10.8], "O50": [9.92, 6.02, 9.01], "O51": [6.68, 6.55, 2.78], "O54": [2.65, 9.91, 7.92], "O60": [8.37, 5.19, 1.34], "O63": [4.2, 0.75, 6.93], "O67": [3.13, 4.84, 8.71], "Si76": [10.75, 4.62, 9.32], "Si82": [4.64, 5.46, 8.51], "Si84": [8.72, 4.01, 0.25], "Si87": [6.96, 5.13, 2.08], "Si91": [1.85, 3.95, 9.07], "Si92": [5.41, 5.75, 11.12], "Si95": [11.43, -0.43, 11.19], "Si96": [4.09, 0.11, 8.49], "Si97": [7.08, 3.53, 9.91], "Si99": [5.44, 0.88, 10.47], "Si104": [9.02, 3.31, 7.36], "Si106": [5.29, 1.9, 6.51], "Cl110": [4.93, 2.95, 8.14]}}], "notes_on_the_results": {"warnings": ["HSE06 often shares a hole between two O in silica, as at five of our six sites of Al there, where spin resonance finds it on one.", "In Si₃N₄, in both HSE06 and r²SCAN, a longer search lowered a few sites of defects in place of N by 2 eV or more, as the network rebonded about them, so these formation energies are the least settled."]}}